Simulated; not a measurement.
{"formula": "Pt4Zn4Ga3", "space_group": "Immm", "property": "plasma frequency and Fermi velocity", "method": {"name": "r²SCAN", "program": "The DFT code and BoltzTraP2 26.3.1", "known_error": "In our tests on 28 metals, its plasma frequencies missed the measured ones by 13% in the median and were mostly too high, most of all in the magnets Fe and FeSn, at 1.7 and 2.6 times the measured."}, "notes": ["BoltzTraP2 interpolated the bands from 1483 irreducible k-points. The sums over the Fermi surface are at 300 K, without spin–orbit coupling. The plasma frequency is Drude's, unscreened. All electrons are taken to have one mean free path λ, which isn't calculated. Correlations that make electrons heavier are left out."], "structure": {"cell": {"a": 2.798, "b": 7.948, "c": 15.376}, "sites": [["Pt", "4g", 0, 0.2321, 0], ["Pt", "4i", 0, 0, 0.2287], ["Zn", "8l", 0, 0.3142, 0.1659], ["Ga", "2c", 0.5, 0.5, 0], ["Ga", "4j", 0.5, 0, 0.0896]], "relaxed_in": "r²SCAN", "starting_structure": "a calculated one from the Alexandria database"}, "values": {"plasma_frequency_eV": 5.66, "rms_fermi_velocity_1e5_m_per_s": 6.88, "resistivity_times_mean_free_path_1e-16_ohm_m2": 12.7, "lowest_plasma_frequency_eV": 5.28, "highest_plasma_frequency_eV": 5.9, "resistivity_times_mean_free_path_along_best_axis_1e-16_ohm_m2": 12.1, "resistivity_times_mean_free_path_along_worst_axis_1e-16_ohm_m2": 13.2}, "ground_state": {"method": "r²SCAN", "program": "dft", "energy_above_hull_meV_per_atom": 116, "magnetic_order": "none"}, "notes_on_the_results": {"notes": ["The plasma frequency is 5.90 eV along c, 5.79 along b and 5.28 along a, with a root mean square of 5.66. On their own k-mesh, these sums have 0.40 states per eV and atom at the Fermi level.", "The resistivity times λ is 12.1 × 10⁻¹⁶ Ω m² along c, 12.8 along b and 13.2 along a, with a harmonic mean of 12.7."]}, "run_times": {"this_property": ["r²SCAN single point with band energies, 8 runs (11 atoms, 320 k-points): from 9 s (bands at 96 k-points) to 20 s (bands at 320 k-points) on 16 vCPUs (AMD EPYC), summing to 2.2 min.", "BoltzTraP2, band interpolation and Boltzmann transport, 4 runs (11 atoms, 7 bands): from 9 s (96 irreducible k-points) to 17 s (1,483 irreducible k-points) on 4 vCPUs (AMD EPYC), summing to 47 s.", "Together these used 39 vCPU-minutes."]}}